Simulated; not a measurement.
{"formula": "Sr2ZnSbO6", "space_group": "R-3", "property": "magnetocrystalline anisotropy and orbital moments", "method": {"name": "r²SCAN with spin–orbit coupling, by second variation with a local stand-in for r²SCAN's exchange–correlation kernel in the spins' response", "program": "dft", "known_error": "On 20 ferromagnetic metals in our tests, given their measured structures and orders, it had the measured easy direction for 15 and the anisotropy constant within a factor of two for 10, but another order can reverse its sign."}, "notes": ["These values belong to the calculated collinear order, which may well not be the real one, and another order would have others.", "The finest k-mesh has 2,744 points, with 79 empty bands and a smearing of 0.1 eV.", "The remaining notes are on the crystal's structure and ground state.", "r²SCAN can give a metal moments that are too large, or that the real one lacks, and can choose the wrong order."], "caution": "The crystal's structure or ground state is in some doubt; see the notes after the results.", "structure": {"cell": {"a": 5.678, "c": 13.643}, "sites": [["Sr", "6c", 0, 0, 0.2491], ["Zn", "3a", 0, 0, 0], ["Sb", "3b", 0, 0, 0.5], ["O", "18f", 0.0068, 0.4557, 0.2485]], "relaxed_in": "r²SCAN", "starting_structure": "a calculated one from the Alexandria database"}, "values": {"anisotropy_constant_MJ_per_m3": null}, "ground_state": {"method": "r²SCAN", "program": "dft", "energy_above_hull_meV_per_atom": 66, "magnetic_order": "ferromagnetic"}, "notes_on_the_results": {"notes": ["None of the figures below is given as a value, since it is an oxide or a halide that comes out as a metal, which is often false and then spoils the anisotropy.", "Spin–orbit coupling is added to the collinear state by second variation. In r²SCAN the spin moments within atomic spheres are Zn 0.09, O 0.15 μB. The net spin moment gives μ₀M = 0.09 T.", "The spins come out lying in the plane at right angles to c. Along c they cost 0.0081 meV per magnetic atom more, so K = −0.0102 MJ/m³, to within about 0.0017 from the k-points and their smearing.", "Orbital moments within atomic spheres, in second variation, with the spins along c and then along [120], and positive where parallel to the atom's spin: Zn 0.007 and 0.006 μB.", "The remaining notes are on the crystal's structure and ground state.", "The crystal's relaxation began in space group P-1 with 10 atoms in the primitive cell, and ended within 0.03 Å of the higher symmetry of space group R-3.", "The crystal's carriers and moments are those of holes in its anions' p bands. A functional without exact exchange spreads such holes too far, and so can a hybrid on the same symmetric structure. A real crystal would probably trap them, on single anions or in bonds between two, and not be a magnetic metal."]}, "run_times": {"this_property": ["r²SCAN single point with force-theorem magnetic anisotropy, 2 runs (10 atoms, 7×7×7 k-mesh, spin-polarised): 55 s and 3.8 min (14×14×14 k-mesh for the non-self-consistent bands) on 16 vCPUs (AMD EPYC).", "pymatgen, Ewald sums of magnetic dipoles: 1 s on 4 vCPUs (AMD EPYC).", "Together these used 76 vCPU-minutes."]}}